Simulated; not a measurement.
{"material": "amorphous SiO₂/largely crystalline HfO₂ with an oxide layer of 50% Ba and 50% Pa", "family": "dipole layers between amorphous silica and largely crystalline hafnia", "design": {"dopant": "Ba", "codopant": "Pa", "share": 50}, "added_cations_1e14_per_cm2": {"Ba": 3.63, "Pa": 3.63}, "method": "Learned potentials made this structure. NEP89 quenched the two films, and PET-MAD relaxed them, and then, with every mass set to 25 u, melted the middle of the stack at 5000 K, held it at 3200 K for 4.5 ps, cooled it to 1400 K in 9 ps and then to 100 K, and relaxed it. r²SCAN at 500 eV (PAW, Γ point, dipole correction) then relaxed it for up to 12 steps, towards 0.12 eV/Å. Atoms tagged 0 stayed where the potentials put them, and those tagged 2 moved as one body. The undoped stacks' and crystalline oxides' values were calculated beforehand in the DFT code, with the same PAW files. A threshold shift is the vacuum step of a blank, which is the same stack with a layer of HfO₂, less this stack's.", "check_against_measurements": "This method missed its check: for six elements, differences between mean shifts were 0.32 V off, where 0.25 was allowed and predicting no change gives 0.44. That supports a large change's direction, and not its size. The other quantities are unchecked. No measured shift was compared for Ba. No measured shift was compared for Pa.", "limits": "There is no silicon channel, gate metal or fixed charge, and the layer was put at the interface by hand. The potentials have no explicit long-range electrostatics. PET-MAD's energies favour large dipoles more than r²SCAN's do, so it probably exaggerates differences between layers. The slab's free faces can set its gap. The melt's height is fixed by an assumed volume for each oxide, which the added thickness mostly repeats.", "note": "This is one small glass. Its step scatters from glass to glass by 0.6 to 1.2 V, depending on the layer, so only the mean of many is a prediction. A state's shares are as the DFT code divides it among the atoms, and another division would give other shares.", "zero_of_the_shifts": "The blank only adds HfO₂ to HfO₂, which should shift nothing, yet its vacuum step lies 0.26 ± 0.05 V from that of the stack with no layer, for an unknown cause. So the zero of these shifts is unsure by about that much, and those from the blank were mostly more negative than the measured ones.", "threshold_shift_of_all_cells_V": {"mean": -0.665, "standard_error": 0.073, "cells": 128, "mean_from_the_stack_with_no_layer": -0.401}, "r2SCAN": {"vacuum_step_hafnia_less_silica_eV": 0.912, "slab_gap_eV": 2.087, "highest_filled_state_shares": {"O": 0.95, "Si": 0.0, "Hf": 0.04, "Ba": 0.0, "Pa": 0.0}, "lowest_empty_state_shares": {"O": 0.54, "Si": 0.45, "Hf": 0.0, "Ba": 0.0, "Pa": 0.01}, "threshold_shift_V": -1.888, "largest_force_left_eV_per_angstrom": 0.492, "dopants": {"Ba": {"effective_coordination_number": 5.11, "oxygen_bond_angstrom": 2.689, "share_of_its_oxygens_on_Si": 0.68, "share_of_its_oxygens_on_Hf": 0.27}, "Pa": {"effective_coordination_number": 5.54, "oxygen_bond_angstrom": 2.177, "share_of_its_oxygens_on_Si": 0.32, "share_of_its_oxygens_on_Hf": 0.68}}, "Si_O_Si_bridges": 41, "oxygens_on_one_Si": 13, "O_O_bonds": 0}, "structure_from_the_learned_potentials": {"cell_angstrom": [10.5, 10.5, 30.0], "elements": "O O O O O O Si O Si Si Si O O O O O Si Si Si O O O O O O Si Si Si O O O Si O O O O Si O O O O Si O O O O Si Si O O Si Si O O Si O O O O O Si Si Si Si O O O Si O O O Si O O Hf O O Hf O Hf O O O Hf O Hf O O O O Hf O Hf Hf Hf Hf O O O O O O Hf O O O Hf O Hf O O O O Hf O O Hf Hf O O O Hf O O Hf O Hf O O O Hf Hf O O O Hf Hf O O O O Hf O O O O O O Ba Pa Pa O Ba O Pa Ba O Ba O O O Pa O O O O", "tags": "1011100110110100010100100110001000010111100100001000111100111110010101012111221222212211122121112112112221111211222212122112211221112212211122211111111111111111111111", "positions_angstrom": [[7.712, 2.504, 10.004], [5.072, 6.774, 6.577], [6.782, 3.952, 12.123], [9.353, 3.122, 11.918], [10.067, 5.655, 12.669], [7.881, 7.636, 6.239], [1.552, 8.604, 6.582], [5.107, 6.613, 10.236], [4.408, 5.156, 9.773], [4.148, 9.952, 6.414], [8.183, 9.465, 10.925], [9.999, 1.692, 13.933], [2.979, 3.093, 6.484], [3.391, 2.492, 12.282], [3.766, 5.393, 8.306], [9.77, 1.144, 8.671], [4.413, 2.364, 6.715], [4.416, 9.611, 14.174], [8.202, 1.289, 9.075], [3.454, 4.818, 10.984], [1.189, 4.68, 8.066], [5.832, 3.13, 6.407], [1.435, 6.351, 18.766], [2.469, 7.542, 7.446], [9.342, 5.638, 5.518], [0.403, 8.241, 10.664], [4.283, 1.245, 11.783], [9.357, 4.074, 5.965], [6.7, 7.83, 8.431], [0.802, 9.751, 7.445], [0.946, 6.941, 9.828], [0.252, 5.694, 8.926], [4.373, 0.968, 5.867], [9.897, 6.681, 7.926], [2.63, 5.498, 5.983], [6.776, 8.511, 11.096], [3.447, 0.871, 8.868], [9.774, 9.847, 18.844], [0.73, 9.777, 9.984], [5.614, 4.081, 9.702], [9.245, 8.297, 10.585], [7.42, 2.819, 6.687], [1.883, 1.278, 8.685], [3.014, 4.748, 13.691], [0.444, 3.66, 5.877], [4.423, 2.023, 8.304], [1.805, 4.212, 6.609], [0.62, 0.262, 8.685], [8.529, 10.454, 12.104], [3.784, 10.035, 8.007], [9.432, 7.019, 6.386], [6.34, 7.835, 6.853], [4.044, 0.048, 12.806], [10.003, 4.816, 10.049], [6.19, 7.68, 9.911], [10.002, 7.246, 16.665], [8.34, 2.939, 5.279], [7.462, 1.465, 7.62], [6.91, 1.227, 16.855], [3.648, 0.601, 10.428], [2.781, 4.05, 12.296], [10.263, 4.46, 11.664], [1.996, 10.152, 16.238], [3.541, 6.37, 7.032], [8.438, 3.956, 7.363], [7.746, 10.339, 9.626], [2.795, 9.296, 5.709], [6.443, 3.189, 10.779], [5.598, 9.187, 6.289], [0.966, 8.439, 12.129], [0.24, 7.899, 5.842], [9.898, 0.778, 15.281], [8.055, 3.061, 22.703], [9.104, 4.491, 17.884], [0.072, 4.905, 19.321], [1.588, 4.848, 20.774], [8.054, 10.062, 22.703], [4.216, 1.307, 23.2], [7.444, 2.679, 14.763], [1.551, 6.556, 24.295], [8.098, 1.309, 24.66], [0.083, 6.558, 22.901], [0.082, 3.058, 22.903], [8.189, 3.044, 20.579], [2.846, 4.807, 24.671], [1.551, 3.056, 24.296], [6.186, 3.66, 17.964], [1.763, 0.907, 17.224], [9.037, 1.122, 21.076], [8.098, 4.809, 24.658], [6.806, 3.056, 24.29], [9.269, 8.267, 21.11], [9.468, 4.807, 23.188], [2.628, 3.071, 20.572], [5.316, 4.902, 19.361], [5.365, 8.356, 19.24], [0.405, 1.307, 24.716], [7.545, 4.956, 15.927], [6.748, 8.258, 20.751], [5.659, 1.306, 24.721], [9.342, 6.753, 19.07], [4.386, 1.414, 17.149], [1.552, 10.056, 24.296], [0.404, 4.808, 24.717], [2.805, 6.56, 22.714], [5.306, 8.716, 17.237], [7.842, 3.14, 16.866], [9.269, 4.994, 21.038], [8.24, 9.846, 20.481], [0.081, 10.056, 22.904], [1.61, 1.193, 20.137], [8.378, 2.15, 18.7], [5.329, 10.057, 22.908], [6.805, 6.556, 24.289], [2.846, 1.31, 24.672], [5.658, 8.306, 24.721], [7.947, 6.598, 20.571], [9.468, 1.307, 23.188], [3.884, 1.413, 21.109], [2.803, 3.061, 22.713], [8.056, 6.56, 22.703], [2.668, 6.626, 20.475], [3.263, 10.156, 15.222], [2.846, 8.309, 24.67], [4.218, 8.306, 23.198], [1.621, 8.505, 20.072], [8.273, 6.334, 17.166], [5.658, 4.806, 24.721], [8.098, 8.308, 24.657], [6.913, 9.905, 18.901], [2.817, 10.082, 20.63], [0.401, 8.074, 18.335], [0.404, 8.305, 24.718], [5.329, 3.056, 22.908], [4.191, 10.041, 19.226], [6.805, 10.055, 24.29], [9.469, 8.306, 23.188], [3.987, 8.271, 21.072], [6.46, 1.887, 20.417], [1.206, 3.42, 18.323], [5.33, 6.556, 22.906], [4.216, 4.806, 23.199], [2.803, 10.063, 22.714], [4.074, 4.847, 21.064], [10.214, 3.038, 20.16], [0.753, 10.357, 15.129], [6.852, 4.745, 20.596], [6.753, 6.56, 18.7], [5.977, 6.072, 14.163], [5.434, 1.463, 18.739], [8.018, 2.005, 13.061], [1.755, 8.767, 16.997], [1.183, 0.509, 12.43], [9.734, 1.855, 16.482], [0.032, 1.534, 18.645], [0.964, 6.995, 14.279], [5.879, 10.185, 14.526], [2.884, 3.244, 16.514], [7.365, 7.65, 15.86], [4.336, 8.054, 13.909], [1.267, 3.777, 11.796], [6.934, 9.664, 16.394], [4.171, 6.587, 19.081], [5.761, 1.764, 11.38], [3.896, 3.356, 19.039], [8.66, 10.287, 15.156]]}, "structure_after_r2SCAN": {"cell_angstrom": [10.5, 10.5, 30.0], "elements": "O O O O O O Si O Si Si Si O O O O O Si Si Si O O O O O O Si Si Si O O O Si O O O O Si O O O O Si O O O O Si Si O O Si Si O O Si O O O O O Si Si Si Si O O O Si O O O Si O O Hf O O Hf O Hf O O O Hf O Hf O O O O Hf O Hf Hf Hf Hf O O O O O O Hf O O O Hf O Hf O O O O Hf O O Hf Hf O O O Hf O O Hf O Hf O O O Hf Hf O O O Hf Hf O O O O Hf O O O O O O Ba Pa Pa O Ba O Pa Ba O Ba O O O Pa O O O O", "tags": "1011100110110100010100100110001000010111100100001000111100111110010101012111221222212211122121112112112221111211222212122112211221112212211122211111111111111111111111", "positions_angstrom": [[7.772, 2.554, 9.932], [5.072, 6.774, 6.577], [6.885, 3.705, 12.202], [9.471, 2.995, 11.838], [10.306, 5.51, 12.627], [7.881, 7.636, 6.239], [1.552, 8.604, 6.582], [5.143, 6.613, 10.201], [4.436, 5.149, 9.79], [4.148, 9.952, 6.414], [8.214, 9.49, 10.921], [10.341, 1.853, 13.97], [2.979, 3.093, 6.484], [3.568, 2.485, 12.289], [3.766, 5.393, 8.306], [9.77, 1.144, 8.671], [4.413, 2.364, 6.715], [4.302, 9.656, 14.213], [8.202, 1.289, 9.075], [3.452, 4.828, 10.974], [1.189, 4.68, 8.066], [5.832, 3.13, 6.407], [1.834, 6.4, 18.817], [2.469, 7.542, 7.446], [9.342, 5.638, 5.518], [0.4, 8.235, 10.658], [4.371, 1.21, 11.734], [9.357, 4.074, 5.965], [6.7, 7.83, 8.431], [0.802, 9.751, 7.445], [0.948, 6.948, 9.797], [0.252, 5.694, 8.926], [4.373, 0.968, 5.867], [9.897, 6.681, 7.926], [2.63, 5.498, 5.983], [6.789, 8.545, 11.09], [3.447, 0.871, 8.868], [10.127, 9.9, 18.849], [0.73, 9.766, 9.968], [5.646, 4.072, 9.778], [9.24, 8.288, 10.569], [7.42, 2.819, 6.687], [1.883, 1.278, 8.685], [2.923, 4.691, 13.664], [0.444, 3.66, 5.877], [4.423, 2.023, 8.304], [1.805, 4.212, 6.609], [0.62, 0.262, 8.685], [8.614, 10.508, 12.055], [3.784, 10.035, 8.007], [9.432, 7.019, 6.386], [6.34, 7.835, 6.853], [4.238, 0.004, 12.759], [10.047, 4.776, 10.032], [6.226, 7.681, 9.925], [10.529, 7.166, 16.694], [8.34, 2.939, 5.279], [7.462, 1.465, 7.62], [7.158, 1.385, 16.848], [3.612, 0.585, 10.427], [2.822, 3.981, 12.263], [10.399, 4.326, 11.609], [2.093, 10.261, 16.253], [3.541, 6.37, 7.032], [8.438, 3.956, 7.363], [7.75, 10.334, 9.603], [2.795, 9.296, 5.709], [6.504, 3.105, 10.796], [5.598, 9.187, 6.289], [0.981, 8.419, 12.109], [0.24, 7.899, 5.842], [10.055, 0.952, 15.304], [8.463, 3.136, 22.711], [9.587, 4.546, 17.834], [0.461, 4.968, 19.399], [1.95, 4.914, 20.854], [8.463, 10.137, 22.711], [4.625, 1.382, 23.208], [7.92, 2.988, 14.828], [1.959, 6.631, 24.303], [8.507, 1.384, 24.668], [0.491, 6.633, 22.909], [0.49, 3.133, 22.911], [8.486, 3.073, 20.632], [3.254, 4.882, 24.679], [1.96, 3.131, 24.304], [6.627, 3.634, 18.212], [1.912, 1.004, 17.245], [9.569, 1.138, 21.051], [8.506, 4.883, 24.666], [7.214, 3.13, 24.298], [9.588, 8.396, 21.111], [9.877, 4.882, 23.196], [2.96, 3.134, 20.545], [5.717, 4.974, 19.445], [5.712, 8.361, 19.213], [0.813, 1.381, 24.724], [7.662, 5.147, 16.201], [7.085, 8.384, 20.736], [6.067, 1.38, 24.729], [9.748, 6.845, 19.102], [4.693, 1.351, 17.353], [1.96, 10.13, 24.304], [0.813, 4.883, 24.725], [3.213, 6.635, 22.722], [5.643, 8.515, 17.148], [8.188, 3.259, 16.948], [9.652, 5.129, 21.046], [8.511, 9.991, 20.502], [0.489, 10.131, 22.912], [1.948, 1.212, 20.228], [8.709, 2.173, 18.748], [5.738, 10.131, 22.916], [7.214, 6.63, 24.297], [3.254, 1.385, 24.68], [6.066, 8.38, 24.729], [8.35, 6.724, 20.626], [9.877, 1.382, 23.196], [4.303, 1.477, 21.035], [3.212, 3.136, 22.72], [8.464, 6.635, 22.711], [3.067, 6.664, 20.519], [3.245, 10.574, 15.109], [3.254, 8.384, 24.678], [4.626, 8.381, 23.206], [2.007, 8.57, 20.08], [8.733, 6.434, 17.265], [6.067, 4.881, 24.729], [8.506, 8.383, 24.665], [7.232, 9.933, 18.744], [3.201, 10.12, 20.657], [0.822, 8.122, 18.362], [0.812, 8.38, 24.726], [5.738, 3.131, 22.916], [4.584, 10.055, 19.242], [7.214, 10.13, 24.298], [9.877, 8.381, 23.195], [4.37, 8.31, 21.072], [7.031, 1.562, 20.602], [1.713, 3.415, 18.609], [5.738, 6.63, 22.914], [4.625, 4.881, 23.207], [3.212, 10.137, 22.722], [4.443, 4.956, 21.075], [10.479, 3.134, 20.21], [0.709, 10.298, 15.306], [7.22, 4.771, 20.7], [7.155, 6.598, 18.802], [5.803, 6.771, 15.148], [5.784, 1.494, 18.938], [8.246, 2.033, 13.199], [2.145, 8.876, 17.018], [1.307, 0.425, 12.491], [9.979, 1.934, 16.57], [0.313, 1.547, 18.822], [1.273, 6.892, 14.234], [5.852, 9.796, 14.629], [3.199, 3.137, 16.599], [7.981, 7.958, 16.075], [3.787, 8.153, 14.074], [1.376, 3.576, 11.653], [7.133, 9.865, 16.446], [4.542, 6.623, 19.07], [5.823, 1.638, 11.197], [4.332, 3.404, 19.1], [8.63, 10.786, 14.87]]}, "run_times": ["melt and quench of 2 cells with the learned potential PET-MAD, 64 runs (166 atoms): 2,533 to 7,048 s each on 4 vCPUs (AMD EPYC, Intel Xeon).", "r²SCAN relaxation, 128 runs (166 atoms): 292 to 1,799 s each on 16 vCPUs (AMD EPYC, Intel Xeon).", "HSE06 single point, 4 runs (166 atoms): 450 to 884 s each on 16 vCPUs (AMD EPYC, Intel Xeon)."]}